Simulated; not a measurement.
{"formula": "Ag2Cu3Cl8", "space_group": "C2/m", "property": "Bader charges", "method": {"name": "r²SCAN+U (U = 3 eV on Cu), with Bader's analysis of the density", "program": "our DFT code", "known_error": "In our tests on over 100 crystals, our DFT code's and VASP's mean charges of an element differed by 0.01 e in the median, and by about 0.3 e at most, in perchlorates, where our DFT code's match a calculation with all the electrons."}, "notes": ["Sites are numbered by element in the order of the structure's list, and are given only where an element's atoms differ by 0.05 e or more.", "A Bader charge is not an oxidation state: in a salt it's usually smaller, and in an alloy it also counts how the atoms share the space.", "Our own script averages the atoms' charges, and gives any maximum of the density on a bond between two like atoms of a non-metal or metalloid to those atoms.", "The remaining notes are on the crystal's structure and ground state.", "In our tests on five chlorides and bromides, the gap in r²SCAN with a U was up to 1.5 eV too narrow.", "r²SCAN+U can choose the wrong magnetic order, or give one to a crystal that really has none.", "Where Cu is beyond divalent, the gap and the moments can be false: r²SCAN with a U gave both to LaCuO₃, whose films are paramagnetic metals (Wang et al., arXiv:2504.07369, 2025)."], "structure": {"cell": {"a": 12.454, "b": 6.788, "c": 6.913, "beta": 94.12}, "sites": [["Ag", "4i", 0.2838, 0, 0.8929], ["Cu", "2a", 0, 0, 0], ["Cu", "4h", 0, 0.2468, 0.5], ["Cl", "4i", 0.1087, 0, 0.3946], ["Cl", "4i", 0.3873, 0, 0.58], ["Cl", "8j", 0.1096, 0.2368, 0.8803]], "relaxed_in": "r²SCAN+U (U = 3 eV on Cu)", "starting_structure": "a calculated one from the Alexandria database"}, "values": {"mean_charges_e": {"Ag": 0.65, "Cu": 1.01, "Cl": -0.54}, "charges_of_unlike_sites_e": {"Cl1": -0.52, "Cl2": -0.5, "Cl3": -0.57}, "mean_basin_volumes_Å3": {"Ag": 21.5, "Cu": 11.3, "Cl": 26.8}}, "ground_state": {"method": "r²SCAN+U", "program": "our DFT code", "energy_above_hull_meV_per_atom": 27, "magnetic_order": "antiferromagnetic"}, "run_times": {"this_property": ["Our DFT code, r²SCAN+U single point with Bader charges (26 atoms, 192 k-points, spin-polarised): 7.6 min on 16 vCPUs (Intel Xeon)."]}}